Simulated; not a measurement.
{"formula": "Ga3AlAs4", "space_group": "P-43m", "property": "surface energy and band edges", "of": {"face": "(1 0 0)", "termination": "half a plane of Ga, with 2 As at 1.42 Å beneath it as cut"}, "method": {"name": "r²SCAN on a slab, with HSE06 for the band edges that are marked so", "program": "dft", "known_error": "In our tests on ten faces, ionisation energies were on average 0.4 eV off in HSE06 and 0.8 in r²SCAN, and up to 1.1 and 1.7 too low (MgO), and seven faces' affinities 0.3 and 0.4 eV off on average, and up to 0.9 and 1.2; the surface energy is untested."}, "notes": ["The band edges are the crystal's own, and leave out the face's states in the gap.", "The cut leaves half of one plane on each side, and a face that ends in a whole plane can have very different values.", "The cut breaks 12.4 Ga–As (2.46 Å) bonds per nm², for the two new faces together.", "The slab is bare and stoichiometric. A learned potential (PET-OMat) chose its cut and starting positions, from which r²SCAN relaxed it, with its middle held. A reconstruction may have been missed.", "The remaining notes are on the crystal's structure and ground state.", "The gap in r²SCAN is typically 20 to 30% too narrow, by our tests."], "caution": "Some of these results are doubtful; see the notes after them.", "structure": {"cell": {"a": 5.671}, "sites": [["Ga", "3c", 0, 0.5, 0.5], ["Al", "1a", 0, 0, 0], ["As", "4e", 0.2498, 0.2498, 0.2498]], "relaxed_in": "r²SCAN", "starting_structure": "an ordered model of a disordered alloy, made by putting other elements into a structure from the Materials Project or the Crystallography Open Database and relaxing it with the learned potential PET-OMat", "slab": {"atoms": 32, "thickness_A": 22.7, "surface_cell": {"a": 5.67, "b": 5.67, "gamma": 90.0}}}, "values": {"surface_energy_J_per_m2": 0.96, "ionisation_energy_eV": 4.96, "electron_affinity_eV": 3.67, "ionisation_energy_hse06_eV": 5.12, "electron_affinity_hse06_eV": 3.45, "gap_at_face_eV": 1.08, "empty_surface_states_below_conduction_bottom_eV": 0.22, "tensile_surface_stress_averaged_over_directions_N_per_m": 0.0, "outer_atoms_move_out_from_slab_middle_A": {"Ga": -1.17}}, "ground_state": {"method": "r²SCAN", "program": "dft", "energy_above_hull_meV_per_atom": 3, "magnetic_order": "none"}, "notes_on_the_results": {"notes": ["Relaxing moves Ga atoms by up to 1.2 Å, so the values are of a face that has rearranged, and may no longer end as it was cut."]}, "run_times": {"this_property": ["The learned potential PET-OMat, first guess at the structure, which DFT may not use (8 atoms): 8 s on 4 vCPUs (Intel Xeon).", "The learned potential PET-OMat, screening and relaxations of candidate slabs, 4 runs (at most 128 atoms): from 40 s (1 face) to 4.9 min (9 faces) on 16 vCPUs, summing to 7.0 min.", "r²SCAN single point, 7 runs (cell with vacuum): from 25 s (40 atoms, 12 k-points) to 2.9 min (64 atoms, 42 k-points) on 16 vCPUs (AMD EPYC), summing to 9.2 min.", "r²SCAN single point, 12 runs: from 8 s (8 atoms, 72 k-points) to 90 s (48 atoms, 9 k-points, cell with vacuum) on 4 vCPUs (AMD EPYC), summing to 7.0 min.", "r²SCAN relaxation in a fixed cell, 4 runs (cell with vacuum): from 8 s (24 atoms, 9 k-points, 5 steps) to 22 s (40 atoms, 6 k-points, 4 steps) on 16 vCPUs (AMD EPYC), summing to 58 s.", "r²SCAN single point with band energies, 2 runs (cell with vacuum): 25 s (32 atoms, 16 k-points, bands at 20 k-points) and 42 s (40 atoms, 12 k-points, bands at 22 k-points) on 16 vCPUs (AMD EPYC).", "r²SCAN single point with band energies, 2 runs (8 atoms, bands at 1 k-point): 6 s (54 k-points) and 7 s (5×5×5 k-mesh) on 4 vCPUs (AMD EPYC).", "HSE06 single point with band energies (8 atoms, 5×5×5 k-mesh, bands at 1 k-point): 21 s on 16 vCPUs (AMD EPYC).", "HSE06 single point, 2 runs (24 atoms, cell with vacuum): 2.4 min (9 k-points) and 5.1 min (6 k-points) on 16 vCPUs (AMD EPYC).", "Together these used 7.5 vCPU-hours.", "These runs were for 5 cuts of its faces together."]}}